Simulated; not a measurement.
{"formula": "La3Zn4Sn2", "space_group": "C2/m", "property": "orbital make-up of the electronic states", "method": {"name": "r²SCAN, with Löwdin's projections of the states", "program": "our DFT code", "known_error": "In our tests on 61 crystals, our DFT code and VASP agreed within 0.05 eV on a centre and 1 point on a share nine times in ten, but another choice of orbitals often changes a share by 10 to 60% of itself, and typically moves a centre by 0.1 eV, or by 0.3 for an early metal's d and 0.7 for a metal's p."}, "notes": ["Our DFT code projects the states on free atoms' orbitals, made orthogonal by Löwdin's method, and our own script averages over energy, so counts and shares are approximate.", "A shell's centre is the mean energy of the middle 80% of its filled states, over all its element's atoms, and its marks are the means around their 10% and 90% points. Its count includes its share of the bonds, so a formally empty shell has one too.", "In our tests against measurement (in arXiv:1505.05245 and arXiv:2007.11150), r²SCAN put the d states of Zn and Cd 1.6 to 3.2 eV too high.", "Energies are from the Fermi level, and states are counted down to −12 eV, or −17 for La 5d, Zn 3d, Sn 5s and Sn 5p. A shell may have gaps between its marks, so its centre is a mean and needn't be a level. Weight in a distant band can pull a mark far out, and the centre too.", "Densities of states are of both spins, and are converged to about 5%, except beside narrow peaks and in dips. Those at the Fermi level are averaged over about 0.1 eV, so beside a steep edge they take in its tail.", "The rest of the states lies in shells that aren't named, such as most elements' outer s, or in no orbital, as between the atoms. Most metals' empty p shells aren't projected on, so their neighbours' counts and shares take in part of that weight.", "The d shell of La is wide enough to take in part of the neighbours' states, so its weight in the filled states and at the Fermi level can be too high.", "The f shell of La is empty in the free atom, so its count is mixed in from other states, and its weight in the filled states and at the Fermi level depends much on the projection.", "These states are calculated without spin–orbit coupling, which would split Sn 5p."], "structure": {"cell": {"a": 11.693, "b": 4.558, "c": 8.917, "beta": 105.76}, "sites": [["La", "2a", 0, 0, 0], ["La", "4i", 0.3312, 0, 0.334], ["Zn", "4i", 0.0247, 0, 0.3701], ["Zn", "4i", 0.2534, 0, 0.935], ["Sn", "4i", 0.3867, 0, 0.7233]], "relaxed_in": "r²SCAN", "starting_structure": "a calculated one from the Alexandria database"}, "values": {"filled_shells": {"La 5d": {"electrons_per_atom": 2.4, "centre_eV": -1.75, "lower_mark_eV": -5.9, "upper_mark_eV": -0.2}, "La 4f": {"electrons_per_atom": 0.1, "centre_eV": -1.26, "lower_mark_eV": -4.6, "upper_mark_eV": -0.2}, "Zn 3d": {"electrons_per_atom": 9.9, "centre_eV": -7.19, "lower_mark_eV": -7.5, "upper_mark_eV": -6.8}, "Sn 5s": {"electrons_per_atom": 1.4, "centre_eV": -7.32, "lower_mark_eV": -8.3, "upper_mark_eV": -3.8}, "Sn 5p": {"electrons_per_atom": 3.4, "centre_eV": -1.88, "lower_mark_eV": -4.6, "upper_mark_eV": -0.7}}, "states_at_the_fermi_level_per_eV_per_atom": 0.45, "mean_states_per_eV_per_atom_in_ranges_from_the_fermi_level": {"−1.5 to 0 eV": 0.71, "−0.3 to 0 eV": 0.68, "0 to 0.3 eV": 0.38, "0 to 1.5 eV": 0.44}, "shares_at_the_fermi_level_percent": {"La 5d": 63, "Sn 5p": 7, "La 4f": 5, "Zn 3d": 1, "the rest": 24}, "states_at_the_fermi_level_per_eV_per_atom_of_its_element": {"La 5d": 0.86, "La 4f": 0.07, "Zn 3d": 0.007, "Sn 5s": 0.007, "Sn 5p": 0.13}}, "ground_state": {"method": "r²SCAN", "program": "our DFT code", "energy_above_hull_meV_per_atom": 24, "magnetic_order": "none"}, "notes_on_the_results": {"notes": ["Within 1.5 eV of the Fermi level the density of states, per eV and atom and averaged over about 0.1 eV, is highest (0.89) at −0.95 eV. It stays above half of that from −2.03 to +0.03 eV, which reaches beyond those 1.5 eV. Within 1.5 eV of the Fermi level it is lowest (0.28) at +1.25 eV."]}, "run_times": {"this_property": ["Our DFT code, r²SCAN single point with density of states (9 atoms, 324 k-points, 2,048-point k-mesh for the density of states): 59 s on 16 vCPUs (AMD EPYC)."]}}